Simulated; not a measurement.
{"formula": "Ba2LuAg5S6", "space_group": "C2/m", "property": "electric field gradients and quadrupole couplings", "method": {"name": "r²SCAN", "program": "dft", "known_error": "In our tests on 74 crystals, 83 quadrupole couplings of various elements lay typically 10% from the measured ones, and within 25% four times in five, though small ones can be far off."}, "notes": ["The gradients are for atoms at rest. Vzz is the tensor's principal value of largest size. A coupling is the size of eQVzz/h, for the isotope's tabulated quadrupole moment Q (Stone, IAEA, INDC(NDS)-0833, 2021). A site's number counts its element's sites in the structure's order.", "Spin–orbit coupling is left out, which can move the gradients at and beside Lu. In our tests it moved some heavy elements' by next to nothing, and Bi's in Bi₂Se₃ by over half.", "The remaining notes are on the crystal's structure and ground state.", "r²SCAN puts Cu's and Ag's filled d levels too high, so such a compound's gap is typically 0.6 to 1.1 eV too narrow, and can close."], "values": {"sites": {"Ag1": {"Vzz_1e21_V_per_m2": -15.2, "asymmetry": 0.26}, "Ag2": {"Vzz_1e21_V_per_m2": 1.68, "asymmetry": 0.13}, "Ag3": {"Vzz_1e21_V_per_m2": 8.6, "asymmetry": 0.35}, "Ba": {"Vzz_1e21_V_per_m2": 2.59, "asymmetry": 0.67, "isotope": "137Ba", "quadrupole_coupling_size_MHz": 14.8, "highest_NQR_line_MHz": 7.93}, "Lu": {"Vzz_1e21_V_per_m2": 6.86, "asymmetry": 0.3, "isotope": "175Lu", "quadrupole_coupling_size_MHz": 579, "highest_NQR_line_MHz": 123}, "S1": {"Vzz_1e21_V_per_m2": -2.4, "asymmetry": 0.6, "Vzz_axis": "at 88° to its shortest bond (to Ag)", "isotope": "33S", "quadrupole_coupling_size_MHz": 4.03, "highest_NQR_line_MHz": 2.13}, "S2": {"Vzz_1e21_V_per_m2": 4.74, "asymmetry": 0.63, "Vzz_axis": "at 19° to its shortest bond (to Ag)", "isotope": "33S", "quadrupole_coupling_size_MHz": 7.96, "highest_NQR_line_MHz": 4.24}, "S3": {"Vzz_1e21_V_per_m2": 1.59, "asymmetry": 0.72, "Vzz_axis": "towards a neighbouring Ag", "isotope": "33S", "quadrupole_coupling_size_MHz": 2.66, "highest_NQR_line_MHz": 1.44}}}, "structure": {"cell": {"a": 13.903, "b": 4.15, "c": 11.226, "beta": 95.41}, "sites": [["Ag", "2a", 0, 0, 0], ["Ag", "4i", 0.0184, 0, 0.2506], ["Ag", "4i", 0.3561, 0, 0.0454], ["Ba", "4i", 0.2551, 0, 0.7015], ["Lu", "2d", 0, 0.5, 0.5], ["S", "4i", 0.1224, 0, 0.454], ["S", "4i", 0.1591, 0, 0.1008], ["S", "4i", 0.4123, 0, 0.2721]], "relaxed_in": "r²SCAN", "starting_structure": "a guess, made by putting other elements into another crystal's structure, and relaxing or resizing it with learned potentials"}, "ground_state": {"method": "r²SCAN", "program": "dft", "energy_above_hull_meV_per_atom": 0, "magnetic_order": "none"}, "notes_on_the_results": {"notes": ["By Löwdin's projections, S1's p orbital along the axis of Vzz holds 1.63 electrons, and the two across it 1.61 each on average; S2's p orbital along the axis of Vzz holds 1.58 electrons, and the two across it 1.67 each on average; S3's p orbital along the axis of Vzz holds 1.62 electrons, and the two across it 1.64 each on average. These counts move charge from anions to cations, so they compare only between sites with like neighbours, and to about 0.03 electron. In our tests an imbalance of under 0.2 electron followed the gradient poorly."]}, "run_times": {"this_property": ["r²SCAN single point with electric field gradients (14 atoms, 144 k-points): 13 s on 16 vCPUs (Intel Xeon).", "r²SCAN single point (14 atoms, 144 k-points): 18 s on 16 vCPUs (Intel Xeon).", "Together these used 8.3 vCPU-minutes."]}}